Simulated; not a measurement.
{"material": "amorphous Nb₂O₅ on Si", "family": "amorphous insulators on silicon, germanium and other cubic channels", "design": {"channel": "Si", "host": "Nb", "guest": null, "share": 0.3, "nitrogen": 0}, "what": "one periodic stack of amorphous Nb₂O₅ and Si(001), with two interfaces", "formula": "Nb32O96Si88", "method": "A stack is periodic, with two abrupt interfaces on Si(001), and has no native oxide, interlayer, hydrogen or fixed charge. The insulator has just enough extra anions to take the electrons of the faces' cut bonds. The insulator was melted and quenched between the faces by the learned potential PET-MAD, with every mass set to 25 u, under restraints that keep the channel whole, its back bonds free of anions, the anions apart and the film unpolarised. Then r²SCAN relaxed it for up to about eight steps at one k-point, with the channel's inner planes held, and lined up the two sides by the potentials at their atoms. The insulator's edges are medians over 6 cells of the glass alone, which PET-MAD quenched and r²SCAN relaxed. They are from PBE0 with 1/ε∞ of exact exchange, in one snapshot of PET-MAD's zero-point and 300 K vibrations. The channel's edges are HSE06's at r²SCAN's lattice, with the valence edge raised as spin–orbit coupling raises r²SCAN's. The code is our DFT code, but for the channel's lattice and spin–orbit shift and the glass's ε∞, which are VASP's.", "check_against_measurements": {"summary": "This method failed its check, against internal photoemission from one group on 12 channels and photoemission from seven groups on silicon. Between channels, a change in the insulator's conduction edge over the channel's valence edge was 0.68 eV off (root mean square), where 0.5 was allowed and predicting no change gives 0.70. A change of insulator was 0.69 eV off for electrons, against 0.64, and 0.87 for holes, against 0.92. Without silica, both were about twice as far off as predicting no change. Against internal photoemission, the conduction edges of insulators other than silica lay 0.5 eV too low on silicon, on average, and 0.5 eV too high on germanium. Barriers for holes were 0.7 eV too high on average, and Al₂O₃'s and HfO₂'s on silicon 0.9 to 2.3 eV too high. Nine of the alloy channels weren't compared, SiGe among them. The channel's gap, which the barrier for electrons subtracts, is unchecked, as are the density, the permittivity and the bonds.", "properties": {}}, "caveats": ["The potential feels no long-range field, and it sets where the ions near the interface end up, and so the interface's dipole. Melting eight pairs again in r²SCAN moved their mean barriers by up to 0.7 eV, and the standard errors leave that out.", "A stack has a gap if r²SCAN gives it over 0.3 eV at its one k-point. The others are averaged in, and the mean is unsound if they are the majority.", "By our own rule, a cell is partly crystallised if its cations' strongest Bragg peak is over half a perfect crystal's. Glassy ones have 0.15 to 0.4 of it, and some lie between.", "The hybrid's gaps of these glasses can miss those of real films by about 2 eV either way. Silica's is 9.9 eV against a measured 8.9 (Afanas'ev and Stesmans, 2000)."], "this_stack": {"electron_barrier_ev": null, "hole_barrier_ev": null, "r2scan_gap_at_one_k_point_ev": 0.01}, "mean_of_all_stacks": {"electron_barrier_ev": null, "hole_barrier_ev": null, "percent_with_a_gap": 20.0}, "partly_crystallised": false, "strongest_bragg_peak_of_the_cations": 0.291, "mean_atom_of_the_channel_faces": {"bonds_to_insulator_anions": 2.062, "bonds_to_insulator_cations": 0.0, "bonds_along_the_face": 0.0, "share_with_under_four_bonds": 0.0}, "largest_force_left_ev_angstrom": 0.085, "quench_ps": 14.4, "structure_from_learned_potential": {"lattice_angstrom": [[10.88, 0.0, 0.0], [0.0, 10.88, 0.0], [0.0, 0.0, 39.197]], "sites_fractional": [["Si", 0.0134, 0.0351, 0.3486], ["Si", 0.2176, 0.2436, 0.3497], ["Si", 0.9834, 0.4737, 0.3479], ["Si", 0.276, 0.7663, 0.3478], ["Si", 0.4832, 0.9708, 0.3485], ["Si", 0.7789, 0.2666, 0.3484], ["Si", 0.5062, 0.532, 0.3498], ["Si", 0.7146, 0.7364, 0.3486], ["Si", 0.1197, 0.3739, 0.3101], ["Si", 0.3727, 0.1282, 0.3179], ["Si", 0.1228, 0.8788, 0.3169], ["Si", 0.3762, 0.6301, 0.3101], ["Si", 0.6214, 0.3771, 0.3178], ["Si", 0.8785, 0.1321, 0.3098], ["Si", 0.6178, 0.8715, 0.3098], ["Si", 0.8709, 0.627, 0.3169], ["Si", 0.0007, 0.2511, 0.2751], ["Si", 0.25, 0.0018, 0.2802], ["Si", 0.9988, 0.7509, 0.2807], ["Si", 0.2496, 0.5004, 0.2776], ["Si", 0.4993, 0.2505, 0.281], ["Si", 0.7497, 0.0002, 0.2779], ["Si", 0.499, 0.7493, 0.2751], ["Si", 0.748, 0.4999, 0.2802], ["Si", 0.125, 0.125, 0.2429], ["Si", 0.375, 0.375, 0.2429], ["Si", 0.125, 0.625, 0.2429], ["Si", 0.375, 0.875, 0.2429], ["Si", 0.625, 0.125, 0.2429], ["Si", 0.875, 0.375, 0.2429], ["Si", 0.625, 0.625, 0.2429], ["Si", 0.875, 0.875, 0.2429], ["Si", 0.0, 0.0, 0.2082], ["Si", 0.25, 0.25, 0.2082], ["Si", 0.0, 0.5, 0.2082], ["Si", 0.25, 0.75, 0.2082], ["Si", 0.5, 0.0, 0.2082], ["Si", 0.75, 0.25, 0.2082], ["Si", 0.5, 0.5, 0.2082], ["Si", 0.75, 0.75, 0.2082], ["Si", 0.125, 0.375, 0.1735], ["Si", 0.375, 0.125, 0.1735], ["Si", 0.125, 0.875, 0.1735], ["Si", 0.375, 0.625, 0.1735], ["Si", 0.625, 0.375, 0.1735], ["Si", 0.875, 0.125, 0.1735], ["Si", 0.625, 0.875, 0.1735], ["Si", 0.875, 0.625, 0.1735], ["Si", 0.0, 0.25, 0.1388], ["Si", 0.25, 0.0, 0.1388], ["Si", 0.0, 0.75, 0.1388], ["Si", 0.25, 0.5, 0.1388], ["Si", 0.5, 0.25, 0.1388], ["Si", 0.75, 0.0, 0.1388], ["Si", 0.5, 0.75, 0.1388], ["Si", 0.75, 0.5, 0.1388], ["Si", 0.125, 0.125, 0.1041], ["Si", 0.375, 0.375, 0.1041], ["Si", 0.125, 0.625, 0.1041], ["Si", 0.375, 0.875, 0.1041], ["Si", 0.625, 0.125, 0.1041], ["Si", 0.875, 0.375, 0.1041], ["Si", 0.625, 0.625, 0.1041], ["Si", 0.875, 0.875, 0.1041], ["Si", 0.9972, 0.0022, 0.0703], ["Si", 0.2478, 0.2529, 0.067], ["Si", 0.0047, 0.4983, 0.0688], ["Si", 0.2506, 0.7496, 0.0679], ["Si", 0.492, 0.0071, 0.0676], ["Si", 0.7454, 0.2505, 0.0692], ["Si", 0.4998, 0.4977, 0.0689], ["Si", 0.747, 0.7533, 0.0713], ["Si", 0.1202, 0.3767, 0.0297], ["Si", 0.3771, 0.1391, 0.03], ["Si", 0.1238, 0.8829, 0.0354], ["Si", 0.3741, 0.6185, 0.0329], ["Si", 0.6199, 0.3689, 0.0333], ["Si", 0.8677, 0.1224, 0.0355], ["Si", 0.6196, 0.8736, 0.0364], ["Si", 0.8768, 0.6304, 0.0388], ["Si", 0.9892, 0.2365, 0.9979], ["Si", 0.2108, 0.0412, 0.0007], ["Si", 0.9776, 0.7714, 0.0035], ["Si", 0.2768, 0.476, 0.9947], ["Si", 0.5016, 0.287, 0.9823], ["Si", 0.7674, 0.9695, 0.0024], ["Si", 0.5256, 0.7255, 0.0015], ["Si", 0.7374, 0.5241, 0.0052], ["O", 0.4973, 0.2115, 0.7933], ["O", 0.2911, 0.7706, 0.9269], ["Nb", 0.2365, 0.5828, 0.4949], ["O", 0.9184, 0.3849, 0.904], ["O", 0.7135, 0.0052, 0.8874], ["O", 0.879, 0.3736, 0.3599], ["O", 0.2357, 0.3788, 0.649], ["O", 0.2397, 0.0021, 0.6914], ["O", 0.0526, 0.6327, 0.8345], ["Nb", 0.6177, 0.0664, 0.9288], ["O", 0.4975, 0.773, 0.9633], ["O", 0.1435, 0.6427, 0.7591], ["O", 0.7873, 0.6881, 0.742], ["Nb", 0.1563, 0.9813, 0.9203], ["O", 0.9783, 0.2371, 0.6517], ["O", 0.2974, 0.5443, 0.7054], ["Nb", 0.7687, 0.3633, 0.9379], ["O", 0.9716, 0.8082, 0.7796], ["Nb", 0.1319, 0.6188, 0.5653], ["O", 0.102, 0.1391, 0.9894], ["O", 0.397, 0.7572, 0.8669], ["Nb", 0.8256, 0.5832, 0.6084], ["O", 0.2228, 0.527, 0.4445], ["O", 0.201, 0.7573, 0.662], ["O", 0.8073, 0.493, 0.9694], ["O", 0.2362, 0.9778, 0.9635], ["O", 0.9259, 0.7126, 0.6322], ["O", 0.1491, 0.7053, 0.521], ["O", 0.226, 0.5866, 0.6057], ["Nb", 0.3355, 0.2567, 0.7857], ["O", 0.7259, 0.6265, 0.5775], ["O", 0.1033, 0.5727, 0.8986], ["O", 0.1197, 0.1352, 0.3606], ["O", 0.2921, 0.6862, 0.8061], ["Nb", 0.7579, 0.6957, 0.8608], ["O", 0.8999, 0.3995, 0.692], ["O", 0.9272, 0.998, 0.3801], ["Nb", 0.0099, 0.2465, 0.884], ["O", 0.6749, 0.0515, 0.8166], ["O", 0.0348, 0.0981, 0.9151], ["Nb", 0.307, 0.5858, 0.7508], ["O", 0.9466, 0.0372, 0.8113], ["O", 0.1497, 0.8864, 0.823], ["O", 0.8281, 0.8425, 0.8447], ["Nb", 0.516, 0.4717, 0.8898], ["O", 0.6321, 0.6237, 0.9956], ["O", 0.124, 0.1454, 0.8493], ["O", 0.5701, 0.0046, 0.3801], ["O", 0.6842, 0.4532, 0.8999], ["O", 0.8785, 0.166, 0.8637], ["O", 0.4756, 0.1137, 0.863], ["Nb", 0.2549, 0.548, 0.6531], ["Nb", 0.1929, 0.1203, 0.7277], ["Nb", 0.2031, 0.8475, 0.711], ["Nb", 0.0765, 0.3571, 0.6744], ["O", 0.6207, 0.7233, 0.8877], ["Nb", 0.9665, 0.52, 0.8673], ["O", 0.7452, 0.1795, 0.38], ["O", 0.7517, 0.8226, 0.3801], ["O", 0.0331, 0.7078, 0.9693], ["Nb", 0.4622, 0.7716, 0.9152], ["O", 0.5026, 0.9396, 0.9147], ["O", 0.156, 0.9537, 0.7498], ["Nb", 0.5843, 0.5452, 0.6726], ["O", 0.1506, 0.1823, 0.7753], ["O", 0.3863, 0.6229, 0.4977], ["O", 0.61, 0.3638, 0.9612], ["Nb", 0.24, 0.5098, 0.3968], ["O", 0.8148, 0.4061, 0.6191], ["O", 0.9949, 0.9615, 0.6478], ["O", 0.3124, 0.4189, 0.7681], ["O", 0.3761, 0.8708, 0.3598], ["Nb", 0.3061, 0.2137, 0.8738], ["Nb", 0.4566, 0.7092, 0.8252], ["Nb", 0.146, 0.6754, 0.9335], ["O", 0.0713, 0.5085, 0.3807], ["O", 0.2019, 0.4904, 0.5361], ["Nb", 0.1201, 0.7321, 0.8032], ["O", 0.8992, 0.271, 0.9661], ["O", 0.3305, 0.7682, 0.7295], ["O", 0.6365, 0.3785, 0.6726], ["O", 0.2749, 0.0425, 0.8911], ["O", 0.4352, 0.5711, 0.6501], ["Nb", 0.799, 0.018, 0.8465], ["O", 0.3757, 0.3721, 0.9807], ["O", 0.0776, 0.835, 0.9114], ["O", 0.9782, 0.5683, 0.5767], ["O", 0.4893, 0.5403, 0.8472], ["O", 0.0304, 0.7816, 0.7067], ["O", 0.0838, 0.5319, 0.6684], ["O", 0.2236, 0.5537, 0.9623], ["O", 0.7487, 0.0021, 0.437], ["O", 0.7128, 0.2089, 0.92], ["O", 0.4848, 0.8799, 0.8134], ["Nb", 0.0636, 0.8064, 0.6339], ["O", 0.2437, 0.336, 0.3823], ["Nb", 0.6458, 0.6049, 0.7663], ["O", 0.5032, 0.1626, 0.9569], ["O", 0.3473, 0.1681, 0.7399], ["Nb", 0.9054, 0.055, 0.6809], ["O", 0.4669, 0.6188, 0.7737], ["O", 0.0329, 0.3729, 0.8493], ["O", 0.7115, 0.6148, 0.6488], ["O", 0.3006, 0.3027, 0.8322], ["O", 0.4134, 0.5057, 0.3823], ["Nb", 0.9023, 0.8075, 0.7371], ["Nb", 0.8003, 0.3241, 0.6612], ["O", 0.4274, 0.3225, 0.8934], ["O", 0.706, 0.0057, 0.9653], ["O", 0.3176, 0.0747, 0.8088], ["Nb", 0.1131, 0.0534, 0.81], ["O", 0.4514, 0.5815, 0.9191], ["O", 0.6423, 0.6866, 0.8127], ["O", 0.0055, 0.1113, 0.7133], ["O", 0.8745, 0.8722, 0.9913], ["O", 0.873, 0.6541, 0.8934], ["O", 0.1842, 0.281, 0.9004], ["O", 0.825, 0.5449, 0.84], ["O", 0.8283, 0.9395, 0.711], ["O", 0.1562, 0.2886, 0.7106], ["Nb", 0.7487, 0.0012, 0.3938], ["O", 0.6877, 0.4567, 0.7723], ["Nb", 0.4899, 0.0547, 0.8203], ["O", 0.6147, 0.6299, 0.3606], ["O", 0.5827, 0.6002, 0.7163], ["O", 0.7662, 0.1516, 0.6696], ["O", 0.1116, 0.7926, 0.5897], ["O", 0.2407, 0.6782, 0.3805]]}, "structure_after_r2scan": {"lattice_angstrom": [[10.88, 0.0, 0.0], [0.0, 10.88, 0.0], [0.0, 0.0, 39.197]], "sites_fractional": [["Si", 0.0139, 0.0344, 0.3486], ["Si", 0.2183, 0.2423, 0.349], ["Si", 0.9854, 0.4724, 0.3477], ["Si", 0.2781, 0.7651, 0.3475], ["Si", 0.4844, 0.97, 0.3484], ["Si", 0.7804, 0.266, 0.3484], ["Si", 0.5083, 0.532, 0.3488], ["Si", 0.7159, 0.7364, 0.3485], ["Si", 0.1206, 0.3733, 0.3096], ["Si", 0.3739, 0.1276, 0.3176], ["Si", 0.1231, 0.8777, 0.3169], ["Si", 0.3771, 0.6296, 0.3095], ["Si", 0.6228, 0.3762, 0.3176], ["Si", 0.8785, 0.1309, 0.3097], ["Si", 0.6194, 0.8718, 0.3097], ["Si", 0.8727, 0.627, 0.317], ["Si", 0.0003, 0.2504, 0.2752], ["Si", 0.2502, 0.0013, 0.2804], ["Si", 0.9995, 0.7507, 0.2806], ["Si", 0.2499, 0.5003, 0.2774], ["Si", 0.4998, 0.2504, 0.2807], ["Si", 0.7501, 0.0002, 0.2778], ["Si", 0.4999, 0.7501, 0.2751], ["Si", 0.749, 0.5001, 0.2804], ["Si", 0.125, 0.125, 0.2429], ["Si", 0.375, 0.375, 0.2429], ["Si", 0.125, 0.625, 0.2429], ["Si", 0.375, 0.875, 0.2429], ["Si", 0.625, 0.125, 0.2429], ["Si", 0.875, 0.375, 0.2429], ["Si", 0.625, 0.625, 0.2429], ["Si", 0.875, 0.875, 0.2429], ["Si", 0.0, 0.0, 0.2082], ["Si", 0.25, 0.25, 0.2082], ["Si", 0.0, 0.5, 0.2082], ["Si", 0.25, 0.75, 0.2082], ["Si", 0.5, 0.0, 0.2082], ["Si", 0.75, 0.25, 0.2082], ["Si", 0.5, 0.5, 0.2082], ["Si", 0.75, 0.75, 0.2082], ["Si", 0.125, 0.375, 0.1735], ["Si", 0.375, 0.125, 0.1735], ["Si", 0.125, 0.875, 0.1735], ["Si", 0.375, 0.625, 0.1735], ["Si", 0.625, 0.375, 0.1735], ["Si", 0.875, 0.125, 0.1735], ["Si", 0.625, 0.875, 0.1735], ["Si", 0.875, 0.625, 0.1735], ["Si", 0.0, 0.25, 0.1388], ["Si", 0.25, 0.0, 0.1388], ["Si", 0.0, 0.75, 0.1388], ["Si", 0.25, 0.5, 0.1388], ["Si", 0.5, 0.25, 0.1388], ["Si", 0.75, 0.0, 0.1388], ["Si", 0.5, 0.75, 0.1388], ["Si", 0.75, 0.5, 0.1388], ["Si", 0.125, 0.125, 0.1041], ["Si", 0.375, 0.375, 0.1041], ["Si", 0.125, 0.625, 0.1041], ["Si", 0.375, 0.875, 0.1041], ["Si", 0.625, 0.125, 0.1041], ["Si", 0.875, 0.375, 0.1041], ["Si", 0.625, 0.625, 0.1041], ["Si", 0.875, 0.875, 0.1041], ["Si", 0.9992, 0.9994, 0.0705], ["Si", 0.2514, 0.2499, 0.0667], ["Si", 0.0078, 0.496, 0.0688], ["Si", 0.2533, 0.747, 0.0682], ["Si", 0.4944, 0.0051, 0.0674], ["Si", 0.7483, 0.2484, 0.0693], ["Si", 0.5031, 0.4957, 0.0688], ["Si", 0.75, 0.7507, 0.0711], ["Si", 0.1252, 0.3746, 0.0295], ["Si", 0.3828, 0.1371, 0.0286], ["Si", 0.127, 0.8795, 0.0359], ["Si", 0.3782, 0.6177, 0.0325], ["Si", 0.6273, 0.3688, 0.033], ["Si", 0.8709, 0.12, 0.0355], ["Si", 0.6231, 0.872, 0.0359], ["Si", 0.8825, 0.6288, 0.0384], ["Si", 0.997, 0.2307, 0.9987], ["Si", 0.2149, 0.0355, 0.0022], ["Si", 0.9846, 0.769, 0.0036], ["Si", 0.2858, 0.4711, 0.9953], ["Si", 0.5072, 0.2778, 0.9858], ["Si", 0.7748, 0.9647, 0.0027], ["Si", 0.5324, 0.7213, 0.0013], ["Si", 0.7439, 0.523, 0.0053], ["O", 0.5049, 0.1897, 0.7892], ["O", 0.3029, 0.7618, 0.9254], ["Nb", 0.2591, 0.5551, 0.4949], ["O", 0.9308, 0.374, 0.9026], ["O", 0.722, 0.0003, 0.8851], ["O", 0.8812, 0.3722, 0.3596], ["O", 0.2749, 0.3496, 0.6467], ["O", 0.2519, 0.9593, 0.6923], ["O", 0.0771, 0.6133, 0.8313], ["Nb", 0.6244, 0.0636, 0.9296], ["O", 0.5066, 0.7674, 0.9623], ["O", 0.1712, 0.6514, 0.7522], ["O", 0.8207, 0.6183, 0.7466], ["Nb", 0.1648, 0.9786, 0.9221], ["O", 0.0162, 0.2308, 0.6353], ["O", 0.326, 0.5172, 0.7054], ["Nb", 0.7772, 0.3556, 0.9396], ["O", 0.9857, 0.7808, 0.7786], ["Nb", 0.1649, 0.5862, 0.5663], ["O", 0.1072, 0.1323, 0.9884], ["O", 0.4072, 0.7386, 0.8653], ["Nb", 0.8536, 0.5505, 0.6082], ["O", 0.2337, 0.5199, 0.4444], ["O", 0.23, 0.7146, 0.6652], ["O", 0.8135, 0.4895, 0.9692], ["O", 0.2423, 0.9674, 0.9649], ["O", 0.9503, 0.6722, 0.6363], ["O", 0.1938, 0.6815, 0.5247], ["O", 0.2687, 0.5567, 0.6045], ["Nb", 0.3425, 0.2328, 0.7828], ["O", 0.7563, 0.6139, 0.5796], ["O", 0.1138, 0.5707, 0.898], ["O", 0.1197, 0.1352, 0.3601], ["O", 0.3124, 0.6635, 0.8022], ["Nb", 0.7697, 0.6828, 0.8597], ["O", 0.9285, 0.3554, 0.6836], ["O", 0.9285, 0.9977, 0.3802], ["Nb", 0.0189, 0.2363, 0.8826], ["O", 0.6864, 0.0393, 0.8144], ["O", 0.044, 0.0972, 0.9151], ["Nb", 0.3335, 0.5644, 0.7502], ["O", 0.9617, 0.0157, 0.8101], ["O", 0.1647, 0.8661, 0.8241], ["O", 0.8377, 0.8299, 0.8442], ["Nb", 0.5286, 0.4561, 0.8912], ["O", 0.6378, 0.6197, 0.9941], ["O", 0.1377, 0.1264, 0.8482], ["O", 0.5703, 0.0044, 0.3801], ["O", 0.6967, 0.4447, 0.8997], ["O", 0.8921, 0.1556, 0.8605], ["O", 0.4834, 0.0955, 0.8587], ["Nb", 0.2945, 0.5249, 0.6531], ["Nb", 0.2049, 0.0823, 0.7259], ["Nb", 0.2276, 0.8053, 0.7148], ["Nb", 0.1137, 0.324, 0.6646], ["O", 0.6317, 0.7134, 0.8863], ["Nb", 0.9831, 0.5088, 0.8666], ["O", 0.746, 0.18, 0.3801], ["O", 0.7526, 0.822, 0.3801], ["O", 0.0429, 0.7066, 0.9691], ["Nb", 0.4752, 0.7633, 0.9147], ["O", 0.5162, 0.9297, 0.9127], ["O", 0.1823, 0.9187, 0.7523], ["Nb", 0.6235, 0.4835, 0.6738], ["O", 0.1603, 0.1569, 0.7728], ["O", 0.413, 0.57, 0.4982], ["O", 0.6206, 0.3506, 0.9611], ["Nb", 0.2439, 0.5071, 0.3962], ["O", 0.8259, 0.3741, 0.6127], ["O", 0.0141, 0.9244, 0.647], ["O", 0.3175, 0.3975, 0.7669], ["O", 0.3781, 0.8692, 0.3595], ["Nb", 0.3189, 0.202, 0.8735], ["Nb", 0.472, 0.688, 0.825], ["Nb", 0.1575, 0.6696, 0.9341], ["O", 0.0742, 0.5069, 0.3802], ["O", 0.2131, 0.4578, 0.5341], ["Nb", 0.1403, 0.7197, 0.8013], ["O", 0.9071, 0.2658, 0.9663], ["O", 0.3715, 0.7417, 0.7286], ["O", 0.6756, 0.3214, 0.6674], ["O", 0.2879, 0.0382, 0.8934], ["O", 0.4732, 0.5238, 0.6524], ["Nb", 0.807, 0.0069, 0.8454], ["O", 0.3865, 0.3711, 0.9803], ["O", 0.0903, 0.8335, 0.9118], ["O", 0.0095, 0.5392, 0.5794], ["O", 0.4985, 0.5204, 0.8484], ["O", 0.0399, 0.775, 0.7027], ["O", 0.1179, 0.4985, 0.6656], ["O", 0.2323, 0.5472, 0.962], ["O", 0.7495, 0.0012, 0.437], ["O", 0.7233, 0.1988, 0.9193], ["O", 0.503, 0.8565, 0.812], ["Nb", 0.0868, 0.7673, 0.6381], ["O", 0.247, 0.3337, 0.3815], ["Nb", 0.67, 0.5526, 0.7696], ["O", 0.5129, 0.1559, 0.957], ["O", 0.3554, 0.1439, 0.7369], ["Nb", 0.9142, 0.976, 0.6843], ["O", 0.4917, 0.585, 0.7729], ["O", 0.0491, 0.3621, 0.8483], ["O", 0.7421, 0.5682, 0.6513], ["O", 0.3143, 0.2772, 0.8299], ["O", 0.4165, 0.5031, 0.3812], ["Nb", 0.9183, 0.7511, 0.7369], ["Nb", 0.8436, 0.2733, 0.6519], ["O", 0.4427, 0.3031, 0.8937], ["O", 0.7144, 0.9996, 0.965], ["O", 0.3297, 0.0488, 0.8048], ["Nb", 0.1262, 0.0338, 0.8093], ["O", 0.4651, 0.5715, 0.919], ["O", 0.6564, 0.6575, 0.8139], ["O", 0.0127, 0.0501, 0.7136], ["O", 0.8817, 0.8687, 0.9906], ["O", 0.883, 0.6386, 0.8925], ["O", 0.1953, 0.2763, 0.8975], ["O", 0.8486, 0.5366, 0.8376], ["O", 0.8197, 0.8736, 0.7153], ["O", 0.1592, 0.2311, 0.7022], ["Nb", 0.7493, 0.001, 0.3938], ["O", 0.698, 0.4076, 0.7828], ["Nb", 0.5009, 0.034, 0.8169], ["O", 0.6151, 0.6306, 0.36], ["O", 0.6204, 0.5213, 0.7193], ["O", 0.8182, 0.098, 0.6645], ["O", 0.1353, 0.755, 0.5945], ["O", 0.2437, 0.6762, 0.3801]]}, "definitions": "The barrier for holes is the channel's valence edge less the insulator's, and that for electrons is the insulator's conduction edge less the channel's. By our own rule, the glass's valence edge passes over one filled level for every 20 anions, which in oxides usually puts it 0.2 to 0.7 eV under the highest, and with nitrogen can put it further. Its conduction edge passes over up to as many empty levels that are spread over fewer than ten atoms.", "notes_on_the_results": {"why_null": "Most of this design's stacks have no gap, so charge can cross their interfaces and pin the line-up. The mean barriers are left null, as are those of each stack with no gap."}, "run_times": ["r²SCAN and HSE06 on the channel's crystal in our DFT code (8 atoms): 26 s on 16 vCPUs (Intel Xeon).", "melt, quench and vibrations of the glass with PET-MAD, 6 runs (98 atoms): 1,696 to 1,790 s each on 4 vCPUs (Intel Xeon).", "r²SCAN relaxation of the glass in our DFT code, 6 runs (98 atoms): 217 to 749 s each on 16 vCPUs (AMD EPYC, Intel Xeon).", "levels of the glass in our DFT code, once with HSE06 and twice with dielectric-dependent PBE0, 6 runs (98 atoms): 242 to 459 s each on 16 vCPUs (AMD EPYC).", "melt and quench of the insulator on the channel with PET-MAD, 10 runs (216 atoms): 587 to 1,181 s each on 16 vCPUs (AMD EPYC, Intel Xeon).", "r²SCAN relaxation of the stack in our DFT code, 10 runs (216 atoms): 174 to 783 s each on 16 vCPUs (AMD EPYC, Intel Xeon)."]}